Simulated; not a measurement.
{"material": "amorphous Nd₀.₅Zr₀.₅O₁.₅N₀.₁₇ on GaN", "family": "amorphous insulators on GaN and silicon carbide", "design": {"channel": "GaN", "host": "Nd", "guest": "Zr", "share": 0.5, "nitrogen": 0.1}, "what": "one periodic stack of amorphous Nd₀.₅Zr₀.₅O₁.₅N₀.₁₇ and GaN(0001), with two interfaces", "formula": "Ga120Nd19Zr19H18N127O65", "method": "Quenched from the melt with the learned potential PET-MAD, and partly relaxed in r²SCAN (our DFT code) with the channel's inner planes held. The barriers use this stack's line-up, HSE06 edges for the channel, and dielectric-dependent PBE0 edges for the vibrating glass. The channel is two mirrored halves, whose backs are capped with hydrogen and face each other across a gap.", "check_against_measurements": {"summary": "Barriers for holes were compared with 18 photoemission values from three groups, mostly of simple oxides on GaN. A change of insulator within one group's values was 0.63 eV off, against 1.03 eV for predicting no change, but among the metal oxides alone it was hardly better than predicting no change. Barriers for electrons failed the same check (1.6 eV off, no better than no change), and oxynitrides, the interface's own dipole and the other properties are unchecked.", "properties": {"barrier for holes": {"bar": "missed, with an error in a change of 0.63 eV, where 0.5 was allowed and predicting no change gives 1.03", "least_change_taken_as_resolved": "0.65 eV"}}, "failed": {"barrier for electrons": "an error in a change of 1.63 eV, against a bar of 0.50 and 1.60 for predicting no change"}}, "known_limit": "Against 12 measured cases on GaN and SiC, ten of this method's conduction edges were within about 0.8 eV, as often high as low. MgO's was about 3 eV too low, and that of an oxide of Al and Ti 1.5 eV too high. So a change in the barrier for electrons between insulators was no better than predicting none. Where our DFT code holds a lanthanide's 4f shell in the core, it uses pslibrary's PAW files with an added f projector. That projector was set by agreement with VASP, so a repeat in VASP isn't wholly independent.", "caveats": ["The learned potential treated Nd as La. DFT has Nd with its 4f shell in the core, so the edges leave out any 4f levels.", "By our own rule, a cell is partly crystallised if its cations' strongest Bragg peak is over half a perfect crystal's. Glassy ones have 0.15 to 0.4 of it, and some lie between.", "The hybrid's gaps of these glasses can miss those of real films by about 2 eV either way. Silica's is 9.9 eV against a measured 8.9 (Afanas'ev and Stesmans, 2000), and MgO's barriers on GaN are 2.3 eV for holes and 0.1 for electrons, against a measured 1.2 and 2.8 (Supardan and colleagues, 2019)."], "against_photoemission": "This very pair wasn't compared. In the check's ZrO₂ on GaN, the insulator's conduction edge over the channel's valence edge is 0.32 eV below one group's measured value, and the barrier for holes is 0.75 eV above one group's measured value. Nitrogen moves the valence edge, and this design may miss by another amount.", "quench_ps": 13.8, "partly_crystallised": false, "strongest_bragg_peak_of_the_cations": 0.383, "barriers_ev": {"electrons": 1.511, "holes": 0.188}, "r2scan_gap_at_one_k_point_ev": 1.904, "largest_force_left_ev_angstrom": 0.063, "structure_from_learned_potential": {"lattice_angstrom": [[9.567, 5.524, 0.0], [-9.567, 5.524, 0.0], [0.0, 0.0, 46.127]], "sites_fractional": [["Ga", 0.9963, 0.5001, 0.6077], ["Ga", 0.1706, 0.8308, 0.6087], ["Ga", 0.0029, 0.001, 0.61], ["Ga", 0.1711, 0.3355, 0.6083], ["Ga", 0.3368, 0.6663, 0.6097], ["Ga", 0.3356, 0.1689, 0.6068], ["Ga", 0.5066, 0.503, 0.6082], ["Ga", 0.6702, 0.8366, 0.6084], ["Ga", 0.5033, 0.003, 0.6073], ["Ga", 0.6677, 0.334, 0.6063], ["Ga", 0.8395, 0.6753, 0.6054], ["Ga", 0.8326, 0.1669, 0.6086], ["N", 0.168, 0.6639, 0.5948], ["N", 0.334, 0.0006, 0.5944], ["N", 0.1673, 0.1674, 0.5948], ["N", 0.3376, 0.5011, 0.5949], ["N", 0.5005, 0.834, 0.595], ["N", 0.5016, 0.3345, 0.5939], ["N", 0.6692, 0.6694, 0.5939], ["N", 0.8383, 0.0034, 0.595], ["N", 0.6697, 0.1686, 0.5935], ["N", 0.8332, 0.5032, 0.5935], ["N", 0.0092, 0.84, 0.5942], ["N", 0.0022, 0.3345, 0.5957], ["Ga", 0.1672, 0.6665, 0.5522], ["Ga", 0.3332, 0.9998, 0.5519], ["Ga", 0.1661, 0.1663, 0.5521], ["Ga", 0.3339, 0.5004, 0.5522], ["Ga", 0.4998, 0.833, 0.5523], ["Ga", 0.5001, 0.3337, 0.5515], ["Ga", 0.6665, 0.6669, 0.5517], ["Ga", 0.8343, 0.0004, 0.5524], ["Ga", 0.6672, 0.1666, 0.5514], ["Ga", 0.8335, 0.5004, 0.5513], ["Ga", 0.0021, 0.8353, 0.5518], ["Ga", 0.0003, 0.3333, 0.5524], ["N", 0.0, 0.5, 0.5381], ["N", 0.1667, 0.8333, 0.5381], ["N", 0.0, 0.0, 0.5381], ["N", 0.1667, 0.3333, 0.5381], ["N", 0.3333, 0.6667, 0.5381], ["N", 0.3333, 0.1667, 0.5381], ["N", 0.5, 0.5, 0.5381], ["N", 0.6667, 0.8333, 0.5381], ["N", 0.5, 0.0, 0.5381], ["N", 0.6667, 0.3333, 0.5381], ["N", 0.8333, 0.6667, 0.5381], ["N", 0.8333, 0.1667, 0.5381], ["Ga", 0.0, 0.5, 0.4957], ["Ga", 0.1667, 0.8333, 0.4957], ["Ga", 0.0, 0.0, 0.4957], ["Ga", 0.1667, 0.3333, 0.4957], ["Ga", 0.3333, 0.6667, 0.4957], ["Ga", 0.3333, 0.1667, 0.4957], ["Ga", 0.5, 0.5, 0.4957], ["Ga", 0.6667, 0.8333, 0.4957], ["Ga", 0.5, 0.0, 0.4957], ["Ga", 0.6667, 0.3333, 0.4957], ["Ga", 0.8333, 0.6667, 0.4957], ["Ga", 0.8333, 0.1667, 0.4957], ["N", 0.1667, 0.6667, 0.4818], ["N", 0.3333, 1.0, 0.4818], ["N", 0.1667, 0.1667, 0.4818], ["N", 0.3333, 0.5, 0.4818], ["N", 0.5, 0.8333, 0.4818], ["N", 0.5, 0.3333, 0.4818], ["N", 0.6667, 0.6667, 0.4818], ["N", 0.8333, 1.0, 0.4818], ["N", 0.6667, 0.1667, 0.4818], ["N", 0.8333, 0.5, 0.4818], ["N", 0.0, 0.8333, 0.4818], ["N", 1.0, 0.3333, 0.4818], ["Ga", 0.1667, 0.6667, 0.4394], ["Ga", 0.3333, 1.0, 0.4394], ["Ga", 0.1667, 0.1667, 0.4394], ["Ga", 0.3333, 0.5, 0.4394], ["Ga", 0.5, 0.8333, 0.4394], ["Ga", 0.5, 0.3333, 0.4394], ["Ga", 0.6667, 0.6667, 0.4394], ["Ga", 0.8333, 1.0, 0.4394], ["Ga", 0.6667, 0.1667, 0.4394], ["Ga", 0.8333, 0.5, 0.4394], ["Ga", 0.0, 0.8333, 0.4394], ["Ga", 1.0, 0.3333, 0.4394], ["N", 0.0, 0.5, 0.4255], ["N", 0.1667, 0.8333, 0.4255], ["N", 0.0, 0.0, 0.4255], ["N", 0.1667, 0.3333, 0.4255], ["N", 0.3333, 0.6667, 0.4255], ["N", 0.3333, 0.1667, 0.4255], ["N", 0.5, 0.5, 0.4255], ["N", 0.6667, 0.8333, 0.4255], ["N", 0.5, 0.0, 0.4255], ["N", 0.6667, 0.3333, 0.4255], ["N", 0.8333, 0.6667, 0.4255], ["N", 0.8333, 0.1667, 0.4255], ["Ga", 0.0, 0.5, 0.3831], ["Ga", 0.1667, 0.8333, 0.3831], ["Ga", 0.0, 0.0, 0.3831], ["Ga", 0.1667, 0.3333, 0.3831], ["Ga", 0.3333, 0.6667, 0.3831], ["Ga", 0.3333, 0.1667, 0.3831], ["Ga", 0.5, 0.5, 0.3831], ["Ga", 0.6667, 0.8333, 0.3831], ["Ga", 0.5, 0.0, 0.3831], ["Ga", 0.6667, 0.3333, 0.3831], ["Ga", 0.8333, 0.6667, 0.3831], ["Ga", 0.8333, 0.1667, 0.3831], ["N", 0.1667, 0.6667, 0.3692], ["N", 0.3333, 1.0, 0.3692], ["N", 0.1667, 0.1667, 0.3692], ["N", 0.3333, 0.5, 0.3692], ["N", 0.5, 0.8333, 0.3692], ["N", 0.5, 0.3333, 0.3692], ["N", 0.6667, 0.6667, 0.3692], ["N", 0.8333, 1.0, 0.3692], ["N", 0.6667, 0.1667, 0.3692], ["N", 0.8333, 0.5, 0.3692], ["N", 0.0, 0.8333, 0.3692], ["N", 1.0, 0.3333, 0.3692], ["H", 0.3333, 1.0, 0.3471], ["H", 0.1667, 0.1667, 0.3471], ["H", 0.3333, 0.5, 0.3471], ["H", 0.5, 0.8333, 0.3471], ["H", 0.6667, 0.6667, 0.3471], ["H", 0.6667, 0.1667, 0.3471], ["H", 0.8333, 0.5, 0.3471], ["H", 0.0, 0.8333, 0.3471], ["H", 1.0, 0.3333, 0.3471], ["Ga", 0.0021, 0.5006, 0.0006], ["Ga", 0.1644, 0.8326, 0.9994], ["Ga", 0.0013, 0.9999, 0.9995], ["Ga", 0.16, 0.3304, 0.9992], ["Ga", 0.3343, 0.6718, 0.0014], ["Ga", 0.3371, 0.1708, 0.9978], ["Ga", 0.4991, 0.4979, 0.9986], ["Ga", 0.6697, 0.8284, 0.0031], ["Ga", 0.4987, 0.003, 0.01], ["Ga", 0.6717, 0.3338, 0.9994], ["Ga", 0.8338, 0.6632, 0.0006], ["Ga", 0.8208, 0.1524, 0.9997], ["N", 0.1682, 0.669, 0.0144], ["N", 0.3299, 0.0008, 0.0139], ["N", 0.1683, 0.1676, 0.0125], ["N", 0.3314, 0.5, 0.0127], ["N", 0.5034, 0.8363, 0.0147], ["N", 0.5031, 0.3342, 0.0129], ["N", 0.6647, 0.6591, 0.0145], ["N", 0.835, 0.997, 0.0148], ["N", 0.6663, 0.1677, 0.0158], ["N", 0.8355, 0.4994, 0.0144], ["N", 0.9992, 0.8331, 0.014], ["N", 0.9908, 0.3255, 0.0127], ["Ga", 0.1664, 0.667, 0.0566], ["Ga", 0.3299, 0.0002, 0.0572], ["Ga", 0.1669, 0.1669, 0.0556], ["Ga", 0.3333, 0.4992, 0.0558], ["Ga", 0.5004, 0.8317, 0.058], ["Ga", 0.5006, 0.3336, 0.0556], ["Ga", 0.6664, 0.6642, 0.0567], ["Ga", 0.8347, 0.0005, 0.0568], ["Ga", 0.6695, 0.1697, 0.0579], ["Ga", 0.8337, 0.5002, 0.0565], ["Ga", 0.9995, 0.8333, 0.0562], ["Ga", 0.999, 0.3324, 0.0558], ["N", 0.0, 0.5, 0.0702], ["N", 0.1667, 0.8333, 0.0702], ["N", 0.0, 0.0, 0.0702], ["N", 0.1667, 0.3333, 0.0702], ["N", 0.3333, 0.6667, 0.0702], ["N", 0.3333, 0.1667, 0.0702], ["N", 0.5, 0.5, 0.0702], ["N", 0.6667, 0.8333, 0.0702], ["N", 0.5, 0.0, 0.0702], ["N", 0.6667, 0.3333, 0.0702], ["N", 0.8333, 0.6667, 0.0702], ["N", 0.8333, 0.1667, 0.0702], ["Ga", 0.0, 0.5, 0.1126], ["Ga", 0.1667, 0.8333, 0.1126], ["Ga", 0.0, 0.0, 0.1126], ["Ga", 0.1667, 0.3333, 0.1126], ["Ga", 0.3333, 0.6667, 0.1126], ["Ga", 0.3333, 0.1667, 0.1126], ["Ga", 0.5, 0.5, 0.1126], ["Ga", 0.6667, 0.8333, 0.1126], ["Ga", 0.5, 0.0, 0.1126], ["Ga", 0.6667, 0.3333, 0.1126], ["Ga", 0.8333, 0.6667, 0.1126], ["Ga", 0.8333, 0.1667, 0.1126], ["N", 0.1667, 0.6667, 0.1265], ["N", 0.3333, 1.0, 0.1265], ["N", 0.1667, 0.1667, 0.1265], ["N", 0.3333, 0.5, 0.1265], ["N", 0.5, 0.8333, 0.1265], ["N", 0.5, 0.3333, 0.1265], ["N", 0.6667, 0.6667, 0.1265], ["N", 0.8333, 1.0, 0.1265], ["N", 0.6667, 0.1667, 0.1265], ["N", 0.8333, 0.5, 0.1265], ["N", 0.0, 0.8333, 0.1265], ["N", 1.0, 0.3333, 0.1265], ["Ga", 0.1667, 0.6667, 0.1689], ["Ga", 0.3333, 1.0, 0.1689], ["Ga", 0.1667, 0.1667, 0.1689], ["Ga", 0.3333, 0.5, 0.1689], ["Ga", 0.5, 0.8333, 0.1689], ["Ga", 0.5, 0.3333, 0.1689], ["Ga", 0.6667, 0.6667, 0.1689], ["Ga", 0.8333, 1.0, 0.1689], ["Ga", 0.6667, 0.1667, 0.1689], ["Ga", 0.8333, 0.5, 0.1689], ["Ga", 0.0, 0.8333, 0.1689], ["Ga", 1.0, 0.3333, 0.1689], ["N", 0.0, 0.5, 0.1828], ["N", 0.1667, 0.8333, 0.1828], ["N", 0.0, 0.0, 0.1828], ["N", 0.1667, 0.3333, 0.1828], ["N", 0.3333, 0.6667, 0.1828], ["N", 0.3333, 0.1667, 0.1828], ["N", 0.5, 0.5, 0.1828], ["N", 0.6667, 0.8333, 0.1828], ["N", 0.5, 0.0, 0.1828], ["N", 0.6667, 0.3333, 0.1828], ["N", 0.8333, 0.6667, 0.1828], ["N", 0.8333, 0.1667, 0.1828], ["Ga", 0.0, 0.5, 0.2252], ["Ga", 0.1667, 0.8333, 0.2252], ["Ga", 0.0, 0.0, 0.2252], ["Ga", 0.1667, 0.3333, 0.2252], ["Ga", 0.3333, 0.6667, 0.2252], ["Ga", 0.3333, 0.1667, 0.2252], ["Ga", 0.5, 0.5, 0.2252], ["Ga", 0.6667, 0.8333, 0.2252], ["Ga", 0.5, 0.0, 0.2252], ["Ga", 0.6667, 0.3333, 0.2252], ["Ga", 0.8333, 0.6667, 0.2252], ["Ga", 0.8333, 0.1667, 0.2252], ["N", 0.1667, 0.6667, 0.2391], ["N", 0.3333, 1.0, 0.2391], ["N", 0.1667, 0.1667, 0.2391], ["N", 0.3333, 0.5, 0.2391], ["N", 0.5, 0.8333, 0.2391], ["N", 0.5, 0.3333, 0.2391], ["N", 0.6667, 0.6667, 0.2391], ["N", 0.8333, 1.0, 0.2391], ["N", 0.6667, 0.1667, 0.2391], ["N", 0.8333, 0.5, 0.2391], ["N", 0.0, 0.8333, 0.2391], ["N", 1.0, 0.3333, 0.2391], ["H", 0.3333, 1.0, 0.2612], ["H", 0.1667, 0.1667, 0.2612], ["H", 0.3333, 0.5, 0.2612], ["H", 0.5, 0.8333, 0.2612], ["H", 0.6667, 0.6667, 0.2612], ["H", 0.6667, 0.1667, 0.2612], ["H", 0.8333, 0.5, 0.2612], ["H", 0.0, 0.8333, 0.2612], ["H", 1.0, 0.3333, 0.2612], ["Zr", 0.774, 0.1636, 0.8095], ["Nd", 0.047, 0.8002, 0.8608], ["O", 0.8478, 0.931, 0.7014], ["O", 0.7524, 0.519, 0.7644], ["N", 0.5088, 0.186, 0.8321], ["O", 0.9654, 0.8094, 0.9115], ["O", 0.7254, 0.8604, 0.9069], ["O", 0.1816, 0.3233, 0.6495], ["Zr", 0.1203, 0.7595, 0.7303], ["O", 0.3034, 0.6039, 0.8427], ["N", 0.9611, 0.2047, 0.8302], ["Nd", 0.6261, 0.6702, 0.8647], ["O", 0.8926, 0.4957, 0.9092], ["Zr", 0.3276, 0.0112, 0.67], ["N", 0.4036, 0.1561, 0.8939], ["N", 0.7937, 0.9106, 0.7766], ["Nd", 0.141, 0.3844, 0.8659], ["O", 0.871, 0.1916, 0.7681], ["O", 0.5999, 0.9032, 0.7344], ["O", 0.4084, 0.5033, 0.7026], ["N", 0.3108, 0.9049, 0.8521], ["O", 0.7257, 0.3755, 0.7017], ["Nd", 0.7854, 0.4275, 0.8637], ["Zr", 0.8237, 0.017, 0.7404], ["O", 0.0527, 0.5685, 0.8568], ["O", 0.5713, 0.0056, 0.7866], ["O", 0.9912, 0.9922, 0.9588], ["Nd", 0.4144, 0.5001, 0.8064], ["O", 0.1991, 0.8246, 0.649], ["O", 0.5035, 0.6238, 0.7589], ["Nd", 0.5698, 0.9077, 0.9375], ["O", 0.4835, 0.8785, 0.8915], ["O", 0.0239, 0.8539, 0.7477], ["O", 0.1236, 0.0392, 0.8688], ["O", 0.7822, 0.1632, 0.7096], ["O", 0.6085, 0.2334, 0.7566], ["O", 0.4598, 0.3579, 0.7772], ["O", 0.846, 0.8059, 0.8475], ["Zr", 0.8342, 0.8288, 0.9394], ["Zr", 0.3202, 0.5151, 0.9433], ["Nd", 0.8798, 0.0321, 0.8673], ["O", 0.7383, 0.6424, 0.6946], ["N", 0.4871, 0.0862, 0.6991], ["Zr", 0.6667, 0.1863, 0.6749], ["O", 0.7584, 0.0973, 0.9617], ["Nd", 0.8862, 0.3007, 0.9334], ["O", 0.6755, 0.8366, 0.6473], ["O", 0.3247, 0.6443, 0.6499], ["O", 0.6669, 0.8038, 0.9637], ["O", 0.3103, 0.9487, 0.7465], ["Nd", 0.328, 0.9472, 0.8004], ["Zr", 0.524, 0.0413, 0.7388], ["O", 0.3428, 0.7368, 0.7831], ["Zr", 0.5667, 0.815, 0.7804], ["Nd", 0.559, 0.3427, 0.9274], ["O", 0.3243, 0.2283, 0.7085], ["Nd", 0.2014, 0.0182, 0.9257], ["O", 0.8673, 0.701, 0.6453], ["O", 0.0668, 0.7641, 0.8097], ["O", 0.1477, 0.9394, 0.6979], ["O", 0.6489, 0.5058, 0.8879], ["Zr", 0.2962, 0.7351, 0.8737], ["O", 0.6564, 0.513, 0.8248], ["O", 0.6844, 0.2184, 0.8953], ["Nd", 0.8538, 0.3743, 0.7433], ["O", 0.0057, 0.9983, 0.651], ["Zr", 0.3274, 0.1663, 0.856], ["O", 0.6806, 0.3436, 0.6468], ["Zr", 0.1569, 0.611, 0.6724], ["O", 0.6958, 0.3218, 0.9608], ["O", 0.2704, 0.7327, 0.7073], ["O", 0.4776, 0.4877, 0.9575], ["O", 0.1527, 0.3518, 0.9592], ["O", 0.0692, 0.5892, 0.754], ["Nd", 0.0782, 0.1877, 0.7904], ["O", 0.2176, 0.087, 0.7809], ["O", 0.9866, 0.2242, 0.8982], ["O", 0.5839, 0.7265, 0.8172], ["O", 0.0507, 0.1326, 0.7366], ["O", 0.3644, 0.697, 0.9612], ["Zr", 0.3513, 0.3537, 0.6713], ["O", 0.0966, 0.4411, 0.6989], ["Nd", 0.577, 0.738, 0.6855], ["Zr", 0.6193, 0.3485, 0.799], ["O", 0.6806, 0.0431, 0.8468], ["O", 0.0198, 0.52, 0.961], ["O", 0.3109, 0.5519, 0.9022], ["O", 0.8187, 0.1725, 0.6491], ["O", 0.5064, 0.0342, 0.6467], ["Zr", 0.5316, 0.0668, 0.8682], ["O", 0.3036, 0.3306, 0.8448], ["O", 0.9919, 0.6582, 0.6951], ["O", 0.1606, 0.838, 0.9598], ["O", 0.3542, 0.173, 0.9584], ["N", 0.8149, 0.3638, 0.8094], ["Zr", 0.1934, 0.0666, 0.7377], ["O", 0.9757, 0.5097, 0.6481], ["O", 0.5123, 0.492, 0.6485], ["O", 0.1942, 0.4255, 0.7827], ["Nd", 0.1045, 0.5694, 0.8068], ["Zr", 0.0118, 0.6617, 0.9341], ["Nd", 0.5626, 0.4416, 0.7332], ["O", 0.8425, 0.6663, 0.9599], ["Nd", 0.2745, 0.5537, 0.739], ["O", 0.172, 0.7532, 0.9046], ["Zr", 0.8061, 0.5252, 0.6704], ["Nd", 0.984, 0.1861, 0.6803], ["O", 0.3404, 0.1757, 0.6482], ["Zr", 0.9401, 0.8396, 0.6801], ["Nd", 0.8472, 0.7331, 0.7907]]}, "structure_after_r2scan": {"lattice_angstrom": [[9.567, 5.524, 0.0], [-9.567, 5.524, 0.0], [0.0, 0.0, 46.127]], "sites_fractional": [["Ga", 0.995, 0.5016, 0.6086], ["Ga", 0.1698, 0.8324, 0.6091], ["Ga", 0.0007, 0.0026, 0.6105], ["Ga", 0.169, 0.3358, 0.6091], ["Ga", 0.3344, 0.667, 0.6099], ["Ga", 0.3341, 0.1706, 0.608], ["Ga", 0.5045, 0.5034, 0.6088], ["Ga", 0.6667, 0.836, 0.6095], ["Ga", 0.502, 0.0049, 0.6079], ["Ga", 0.6671, 0.3357, 0.6073], ["Ga", 0.838, 0.6761, 0.6063], ["Ga", 0.8307, 0.1675, 0.6095], ["N", 0.1662, 0.6651, 0.5949], ["N", 0.3329, 0.0028, 0.5946], ["N", 0.1661, 0.1684, 0.5951], ["N", 0.3357, 0.5013, 0.5951], ["N", 0.4984, 0.8353, 0.5952], ["N", 0.5006, 0.3351, 0.5943], ["N", 0.6678, 0.6699, 0.5942], ["N", 0.8354, 0.0034, 0.5954], ["N", 0.6691, 0.1705, 0.5938], ["N", 0.8324, 0.5045, 0.5938], ["N", 0.0075, 0.8411, 0.5946], ["N", 0.0006, 0.3355, 0.5961], ["Ga", 0.1669, 0.6665, 0.5525], ["Ga", 0.3331, 0.0003, 0.5523], ["Ga", 0.1661, 0.1665, 0.5526], ["Ga", 0.3336, 0.5003, 0.5526], ["Ga", 0.4996, 0.8333, 0.5527], ["Ga", 0.5, 0.3336, 0.552], ["Ga", 0.6663, 0.6671, 0.5521], ["Ga", 0.8338, 0.0005, 0.5529], ["Ga", 0.6672, 0.167, 0.5519], ["Ga", 0.8334, 0.5006, 0.5518], ["Ga", 0.002, 0.8354, 0.5522], ["Ga", 0.0001, 0.3335, 0.5529], ["N", 0.0, 0.5, 0.5381], ["N", 0.1667, 0.8333, 0.5381], ["N", 0.0, 0.0, 0.5381], ["N", 0.1667, 0.3333, 0.5381], ["N", 0.3333, 0.6667, 0.5381], ["N", 0.3333, 0.1667, 0.5381], ["N", 0.5, 0.5, 0.5381], ["N", 0.6667, 0.8333, 0.5381], ["N", 0.5, 0.0, 0.5381], ["N", 0.6667, 0.3333, 0.5381], ["N", 0.8333, 0.6667, 0.5381], ["N", 0.8333, 0.1667, 0.5381], ["Ga", 0.0, 0.5, 0.4957], ["Ga", 0.1667, 0.8333, 0.4957], ["Ga", 0.0, 0.0, 0.4957], ["Ga", 0.1667, 0.3333, 0.4957], ["Ga", 0.3333, 0.6667, 0.4957], ["Ga", 0.3333, 0.1667, 0.4957], ["Ga", 0.5, 0.5, 0.4957], ["Ga", 0.6667, 0.8333, 0.4957], ["Ga", 0.5, 0.0, 0.4957], ["Ga", 0.6667, 0.3333, 0.4957], ["Ga", 0.8333, 0.6667, 0.4957], ["Ga", 0.8333, 0.1667, 0.4957], ["N", 0.1667, 0.6667, 0.4818], ["N", 0.3333, 1.0, 0.4818], ["N", 0.1667, 0.1667, 0.4818], ["N", 0.3333, 0.5, 0.4818], ["N", 0.5, 0.8333, 0.4818], ["N", 0.5, 0.3333, 0.4818], ["N", 0.6667, 0.6667, 0.4818], ["N", 0.8333, 1.0, 0.4818], ["N", 0.6667, 0.1667, 0.4818], ["N", 0.8333, 0.5, 0.4818], ["N", 0.0, 0.8333, 0.4818], ["N", 1.0, 0.3333, 0.4818], ["Ga", 0.1667, 0.6667, 0.4394], ["Ga", 0.3333, 1.0, 0.4394], ["Ga", 0.1667, 0.1667, 0.4394], ["Ga", 0.3333, 0.5, 0.4394], ["Ga", 0.5, 0.8333, 0.4394], ["Ga", 0.5, 0.3333, 0.4394], ["Ga", 0.6667, 0.6667, 0.4394], ["Ga", 0.8333, 1.0, 0.4394], ["Ga", 0.6667, 0.1667, 0.4394], ["Ga", 0.8333, 0.5, 0.4394], ["Ga", 0.0, 0.8333, 0.4394], ["Ga", 1.0, 0.3333, 0.4394], ["N", 0.0, 0.5, 0.4255], ["N", 0.1667, 0.8333, 0.4255], ["N", 0.0, 0.0, 0.4255], ["N", 0.1667, 0.3333, 0.4255], ["N", 0.3333, 0.6667, 0.4255], ["N", 0.3333, 0.1667, 0.4255], ["N", 0.5, 0.5, 0.4255], ["N", 0.6667, 0.8333, 0.4255], ["N", 0.5, 0.0, 0.4255], ["N", 0.6667, 0.3333, 0.4255], ["N", 0.8333, 0.6667, 0.4255], ["N", 0.8333, 0.1667, 0.4255], ["Ga", 0.0, 0.5, 0.3831], ["Ga", 0.1667, 0.8333, 0.3831], ["Ga", 0.0, 0.0, 0.3831], ["Ga", 0.1667, 0.3333, 0.3831], ["Ga", 0.3333, 0.6667, 0.3831], ["Ga", 0.3333, 0.1667, 0.3831], ["Ga", 0.5, 0.5, 0.3831], ["Ga", 0.6667, 0.8333, 0.3831], ["Ga", 0.5, 0.0, 0.3831], ["Ga", 0.6667, 0.3333, 0.3831], ["Ga", 0.8333, 0.6667, 0.3831], ["Ga", 0.8333, 0.1667, 0.3831], ["N", 0.1667, 0.6667, 0.3692], ["N", 0.3333, 1.0, 0.3692], ["N", 0.1667, 0.1667, 0.3692], ["N", 0.3333, 0.5, 0.3692], ["N", 0.5, 0.8333, 0.3692], ["N", 0.5, 0.3333, 0.3692], ["N", 0.6667, 0.6667, 0.3692], ["N", 0.8333, 1.0, 0.3692], ["N", 0.6667, 0.1667, 0.3692], ["N", 0.8333, 0.5, 0.3692], ["N", 0.0, 0.8333, 0.3692], ["N", 1.0, 0.3333, 0.3692], ["H", 0.3333, 1.0, 0.3471], ["H", 0.1667, 0.1667, 0.3471], ["H", 0.3333, 0.5, 0.3471], ["H", 0.5, 0.8333, 0.3471], ["H", 0.6667, 0.6667, 0.3471], ["H", 0.6667, 0.1667, 0.3471], ["H", 0.8333, 0.5, 0.3471], ["H", 0.0, 0.8333, 0.3471], ["H", 1.0, 0.3333, 0.3471], ["Ga", 0.001, 0.4978, 0.9995], ["Ga", 0.1642, 0.8306, 0.9984], ["Ga", 0.0012, 0.9981, 0.9982], ["Ga", 0.1592, 0.3286, 0.9986], ["Ga", 0.3353, 0.6711, 0.0002], ["Ga", 0.3359, 0.168, 0.9967], ["Ga", 0.4977, 0.4957, 0.9972], ["Ga", 0.67, 0.8267, 0.002], ["Ga", 0.5001, 0.0024, 0.0084], ["Ga", 0.6704, 0.333, 0.9985], ["Ga", 0.834, 0.6616, 0.9998], ["Ga", 0.8188, 0.1503, 0.9987], ["N", 0.1681, 0.6666, 0.0137], ["N", 0.3303, 0.9987, 0.0135], ["N", 0.1675, 0.1657, 0.0121], ["N", 0.3314, 0.4991, 0.0124], ["N", 0.504, 0.835, 0.0143], ["N", 0.5013, 0.3326, 0.0124], ["N", 0.6642, 0.6568, 0.0139], ["N", 0.8351, 0.9957, 0.0141], ["N", 0.6663, 0.1676, 0.0155], ["N", 0.8355, 0.4983, 0.014], ["N", 0.9993, 0.8319, 0.0135], ["N", 0.9899, 0.3234, 0.0125], ["Ga", 0.1664, 0.6667, 0.0559], ["Ga", 0.3302, 0.0001, 0.0566], ["Ga", 0.1667, 0.1665, 0.0551], ["Ga", 0.3334, 0.4992, 0.0553], ["Ga", 0.5004, 0.8319, 0.0574], ["Ga", 0.5003, 0.3336, 0.055], ["Ga", 0.6662, 0.6637, 0.0561], ["Ga", 0.8348, 0.0004, 0.0561], ["Ga", 0.6691, 0.1695, 0.0574], ["Ga", 0.8337, 0.5, 0.0559], ["Ga", 0.9994, 0.8333, 0.0557], ["Ga", 0.9986, 0.332, 0.0553], ["N", 0.0, 0.5, 0.0702], ["N", 0.1667, 0.8333, 0.0702], ["N", 0.0, 0.0, 0.0702], ["N", 0.1667, 0.3333, 0.0702], ["N", 0.3333, 0.6667, 0.0702], ["N", 0.3333, 0.1667, 0.0702], ["N", 0.5, 0.5, 0.0702], ["N", 0.6667, 0.8333, 0.0702], ["N", 0.5, 0.0, 0.0702], ["N", 0.6667, 0.3333, 0.0702], ["N", 0.8333, 0.6667, 0.0702], ["N", 0.8333, 0.1667, 0.0702], ["Ga", 0.0, 0.5, 0.1126], ["Ga", 0.1667, 0.8333, 0.1126], ["Ga", 0.0, 0.0, 0.1126], ["Ga", 0.1667, 0.3333, 0.1126], ["Ga", 0.3333, 0.6667, 0.1126], ["Ga", 0.3333, 0.1667, 0.1126], ["Ga", 0.5, 0.5, 0.1126], ["Ga", 0.6667, 0.8333, 0.1126], ["Ga", 0.5, 0.0, 0.1126], ["Ga", 0.6667, 0.3333, 0.1126], ["Ga", 0.8333, 0.6667, 0.1126], ["Ga", 0.8333, 0.1667, 0.1126], ["N", 0.1667, 0.6667, 0.1265], ["N", 0.3333, 1.0, 0.1265], ["N", 0.1667, 0.1667, 0.1265], ["N", 0.3333, 0.5, 0.1265], ["N", 0.5, 0.8333, 0.1265], ["N", 0.5, 0.3333, 0.1265], ["N", 0.6667, 0.6667, 0.1265], ["N", 0.8333, 1.0, 0.1265], ["N", 0.6667, 0.1667, 0.1265], ["N", 0.8333, 0.5, 0.1265], ["N", 0.0, 0.8333, 0.1265], ["N", 1.0, 0.3333, 0.1265], ["Ga", 0.1667, 0.6667, 0.1689], ["Ga", 0.3333, 1.0, 0.1689], ["Ga", 0.1667, 0.1667, 0.1689], ["Ga", 0.3333, 0.5, 0.1689], ["Ga", 0.5, 0.8333, 0.1689], ["Ga", 0.5, 0.3333, 0.1689], ["Ga", 0.6667, 0.6667, 0.1689], ["Ga", 0.8333, 1.0, 0.1689], ["Ga", 0.6667, 0.1667, 0.1689], ["Ga", 0.8333, 0.5, 0.1689], ["Ga", 0.0, 0.8333, 0.1689], ["Ga", 1.0, 0.3333, 0.1689], ["N", 0.0, 0.5, 0.1828], ["N", 0.1667, 0.8333, 0.1828], ["N", 0.0, 0.0, 0.1828], ["N", 0.1667, 0.3333, 0.1828], ["N", 0.3333, 0.6667, 0.1828], ["N", 0.3333, 0.1667, 0.1828], ["N", 0.5, 0.5, 0.1828], ["N", 0.6667, 0.8333, 0.1828], ["N", 0.5, 0.0, 0.1828], ["N", 0.6667, 0.3333, 0.1828], ["N", 0.8333, 0.6667, 0.1828], ["N", 0.8333, 0.1667, 0.1828], ["Ga", 0.0, 0.5, 0.2252], ["Ga", 0.1667, 0.8333, 0.2252], ["Ga", 0.0, 0.0, 0.2252], ["Ga", 0.1667, 0.3333, 0.2252], ["Ga", 0.3333, 0.6667, 0.2252], ["Ga", 0.3333, 0.1667, 0.2252], ["Ga", 0.5, 0.5, 0.2252], ["Ga", 0.6667, 0.8333, 0.2252], ["Ga", 0.5, 0.0, 0.2252], ["Ga", 0.6667, 0.3333, 0.2252], ["Ga", 0.8333, 0.6667, 0.2252], ["Ga", 0.8333, 0.1667, 0.2252], ["N", 0.1667, 0.6667, 0.2391], ["N", 0.3333, 1.0, 0.2391], ["N", 0.1667, 0.1667, 0.2391], ["N", 0.3333, 0.5, 0.2391], ["N", 0.5, 0.8333, 0.2391], ["N", 0.5, 0.3333, 0.2391], ["N", 0.6667, 0.6667, 0.2391], ["N", 0.8333, 1.0, 0.2391], ["N", 0.6667, 0.1667, 0.2391], ["N", 0.8333, 0.5, 0.2391], ["N", 0.0, 0.8333, 0.2391], ["N", 1.0, 0.3333, 0.2391], ["H", 0.3333, 1.0, 0.2612], ["H", 0.1667, 0.1667, 0.2612], ["H", 0.3333, 0.5, 0.2612], ["H", 0.5, 0.8333, 0.2612], ["H", 0.6667, 0.6667, 0.2612], ["H", 0.6667, 0.1667, 0.2612], ["H", 0.8333, 0.5, 0.2612], ["H", 0.0, 0.8333, 0.2612], ["H", 1.0, 0.3333, 0.2612], ["Zr", 0.7677, 0.1639, 0.8097], ["Nd", 0.0474, 0.8003, 0.8592], ["O", 0.837, 0.9364, 0.701], ["O", 0.7404, 0.5235, 0.7663], ["N", 0.4837, 0.1802, 0.8321], ["O", 0.9628, 0.8017, 0.9099], ["O", 0.7234, 0.8545, 0.9052], ["O", 0.176, 0.3225, 0.6501], ["Zr", 0.1109, 0.76, 0.7313], ["O", 0.2768, 0.5983, 0.8409], ["N", 0.9584, 0.2048, 0.8296], ["Nd", 0.6378, 0.6669, 0.8629], ["O", 0.9023, 0.4926, 0.9075], ["Zr", 0.3249, 0.0137, 0.6703], ["N", 0.3906, 0.1535, 0.8936], ["N", 0.7827, 0.9127, 0.7767], ["Nd", 0.119, 0.3835, 0.8643], ["O", 0.8638, 0.1959, 0.7677], ["O", 0.5908, 0.9046, 0.7341], ["O", 0.4092, 0.5151, 0.7038], ["N", 0.3031, 0.8991, 0.851], ["O", 0.7171, 0.3812, 0.7032], ["Nd", 0.7788, 0.4242, 0.8637], ["Zr", 0.8137, 0.0214, 0.7402], ["O", 0.027, 0.5667, 0.8542], ["O", 0.5628, 0.008, 0.787], ["O", 0.992, 0.9854, 0.9575], ["Nd", 0.3971, 0.5045, 0.8077], ["O", 0.1987, 0.8285, 0.6491], ["O", 0.4917, 0.6246, 0.7602], ["Nd", 0.5766, 0.9002, 0.9356], ["O", 0.4774, 0.8815, 0.8914], ["O", 0.01, 0.8529, 0.7471], ["O", 0.1115, 0.0379, 0.8692], ["O", 0.7835, 0.1742, 0.7101], ["O", 0.5886, 0.2346, 0.7572], ["O", 0.4459, 0.3617, 0.7796], ["O", 0.8486, 0.8076, 0.8444], ["Zr", 0.8344, 0.8221, 0.9376], ["Zr", 0.3135, 0.5105, 0.9419], ["Nd", 0.8778, 0.0324, 0.8656], ["O", 0.7352, 0.6522, 0.6951], ["N", 0.4835, 0.0854, 0.6996], ["Zr", 0.6647, 0.192, 0.676], ["O", 0.7471, 0.0924, 0.9613], ["Nd", 0.8684, 0.2954, 0.9316], ["O", 0.6636, 0.834, 0.6481], ["O", 0.3152, 0.6419, 0.6497], ["O", 0.6713, 0.7988, 0.963], ["O", 0.2972, 0.9526, 0.7471], ["Nd", 0.3187, 0.956, 0.8006], ["Zr", 0.5086, 0.0401, 0.74], ["O", 0.3302, 0.7424, 0.7815], ["Zr", 0.5583, 0.8158, 0.7814], ["Nd", 0.5486, 0.3338, 0.926], ["O", 0.325, 0.2399, 0.7109], ["Nd", 0.1964, 0.0061, 0.9246], ["O", 0.8627, 0.7037, 0.6459], ["O", 0.0682, 0.776, 0.8078], ["O", 0.1425, 0.9469, 0.6981], ["O", 0.6525, 0.5059, 0.8902], ["Zr", 0.2942, 0.7355, 0.8733], ["O", 0.6437, 0.5098, 0.8278], ["O", 0.6714, 0.2249, 0.8964], ["Nd", 0.8339, 0.3752, 0.746], ["O", 0.9991, 0.0032, 0.6512], ["Zr", 0.3121, 0.1733, 0.8565], ["O", 0.6815, 0.3503, 0.6476], ["Zr", 0.1537, 0.6121, 0.6734], ["O", 0.69, 0.3221, 0.9599], ["O", 0.263, 0.7351, 0.7086], ["O", 0.4715, 0.4811, 0.9562], ["O", 0.1511, 0.3486, 0.959], ["O", 0.0522, 0.5841, 0.7537], ["Nd", 0.0688, 0.1977, 0.7878], ["O", 0.2006, 0.0883, 0.7812], ["O", 0.967, 0.2207, 0.8967], ["O", 0.5637, 0.727, 0.8192], ["O", 0.0409, 0.1352, 0.7351], ["O", 0.3702, 0.6966, 0.9601], ["Zr", 0.347, 0.3616, 0.6728], ["O", 0.1019, 0.4412, 0.6988], ["Nd", 0.5832, 0.7449, 0.6889], ["Zr", 0.6038, 0.3499, 0.8005], ["O", 0.6776, 0.0587, 0.8484], ["O", 0.0145, 0.5101, 0.9599], ["O", 0.2916, 0.5455, 0.9013], ["O", 0.8169, 0.1765, 0.6498], ["O", 0.5049, 0.0432, 0.6468], ["Zr", 0.5165, 0.068, 0.8681], ["O", 0.296, 0.3427, 0.8473], ["O", 0.9887, 0.6637, 0.6953], ["O", 0.1608, 0.8306, 0.959], ["O", 0.3473, 0.1631, 0.9575], ["N", 0.7987, 0.3582, 0.8092], ["Zr", 0.1864, 0.072, 0.7377], ["O", 0.9741, 0.5142, 0.6486], ["O", 0.5058, 0.4895, 0.6489], ["O", 0.1871, 0.4321, 0.7824], ["Nd", 0.1022, 0.5812, 0.8056], ["Zr", 0.0102, 0.6555, 0.9328], ["Nd", 0.547, 0.4458, 0.7359], ["O", 0.8455, 0.6638, 0.9593], ["Nd", 0.2685, 0.5616, 0.7395], ["O", 0.1692, 0.7566, 0.9031], ["Zr", 0.803, 0.5305, 0.6722], ["Nd", 0.9803, 0.1932, 0.6815], ["O", 0.3349, 0.1786, 0.6493], ["Zr", 0.9342, 0.8462, 0.6805], ["Nd", 0.8523, 0.7444, 0.7894]]}, "definitions": "The barrier for holes is the channel's valence edge less the insulator's, and that for electrons is the insulator's conduction edge less the channel's. By our own rule, the glass's valence edge passes over one filled level for every 20 anions, which in oxides usually puts it 0.2 to 0.7 eV under the highest, and with nitrogen can put it further. Its conduction edge passes over up to as many empty levels that are spread over fewer than ten atoms.", "run_times": ["r²SCAN and HSE06 on the channel's crystal in our DFT code (4 atoms): 11 s on 16 vCPUs (Intel Xeon).", "melt, quench and vibrations of the glass with PET-MAD, 6 runs (96 atoms): 1,385 to 1,803 s each on 4 vCPUs (AMD EPYC).", "r²SCAN relaxation of the glass in our DFT code, 6 runs (96 atoms): 345 to 638 s each on 16 vCPUs (AMD EPYC, Intel Xeon).", "levels of the glass in our DFT code, once with HSE06 and twice with dielectric-dependent PBE0, 6 runs (96 atoms): 207 to 460 s each on 16 vCPUs (AMD EPYC, Intel Xeon).", "melt and quench of the insulator on the channel with PET-MAD, 10 runs (278 atoms): 1,035 to 2,094 s each on 16 vCPUs (AMD EPYC).", "r²SCAN relaxation of the stack in our DFT code, 10 runs (368 atoms): 467 to 1,259 s each on 16 vCPUs (AMD EPYC, Intel Xeon)."]}